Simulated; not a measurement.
{"formula": "SrPtO3", "space_group": "Cmcm", "property": "quasiparticle band gap", "method": {"name": "G₀W₀ from r²SCAN, without phonons or spin–orbit coupling, but for the values that name the coupling", "program": "dft", "known_error": "In our tests on nine compounds of Fe, Co, Ni, Ru or Pt without moments, whose gaps are under 3 eV, G₀W₀ from r²SCAN missed the measured gap by 0.25 eV on average, and was usually too wide."}, "notes": ["For the gap with spin–orbit coupling, each band edge is moved as the coupling moves it in r²SCAN.", "Excitons absorb light below this gap: by some tens of meV in a covalent semiconductor, by up to several tenths of an eV in an oxide, and by 1 to 4 eV where molecular ions or separate groups, such as NO₂⁻ or VO₄³⁻, hold them.", "The DFT code gives the quasiparticle levels, and our own scripts extrapolate them in plane waves and k-points and interpolate them onto a denser mesh of k-points.", "Coordinates of k are in the reciprocal axes of the conventional cell."], "caution": "Some of these results are doubtful; see the notes after them.", "values": {"band_gap_eV": 2.75, "gap_type": "indirect, but nearly direct", "valence_top_at": "near k = (0, 0.5, 0)", "conduction_bottom_at": "near k = (0.37, 1, 0.29)", "least_direct_gap_eV": 2.8, "least_direct_gap_at": "zone-boundary point k = (0, 1, 0)", "numerical_error_eV": 0.06, "quasiparticle_weight_at_valence_top": 0.74, "quasiparticle_weight_at_conduction_bottom": 0.76, "gap_between_the_same_states_in_r²SCAN_eV": 1.4, "gap_between_the_same_states_with_bare_exchange_eV": 11.5, "band_gap_with_spin_orbit_eV": 2.82, "conduction_bottom_with_spin_orbit_at": "zone-boundary point k = (0, 1, 0)", "least_direct_gap_with_spin_orbit_eV": 2.84}, "structure": {"cell": {"a": 3.206, "b": 10.28, "c": 7.56}, "sites": [["Sr", "4c", 0, 0.2483, 0.25], ["Pt", "4a", 0, 0, 0], ["O", "4c", 0, 0.9275, 0.25], ["O", "8f", 0, 0.3786, 0.5436]], "relaxed_in": "r²SCAN", "starting_structure": "a calculated one from the Open Quantum Materials Database"}, "ground_state": {"method": "r²SCAN", "program": "dft", "energy_above_hull_meV_per_atom": 0, "band_gap_eV": 1.38, "band_gap_with_spin_orbit_eV": 1.44, "magnetic_order": "none"}, "notes_on_the_results": {"notes": ["Other k-points, in another valley or along a flat band, lie so near an edge in energy that whether the gap is direct is too close to tell. Taken at face value, the valence band is 0.02 eV lower at Γ than at a point near k = (0, 0.5, 0), and the conduction band is 0.03 eV higher at the zone-boundary point k = (0, 1, 0) than at a point near k = (0.37, 1, 0.29).", "In r²SCAN the valence-band top is at a point near k = (0.44, 1, 0), where G₀W₀'s band is too near its own top to tell which is higher.", "On 96 k-points, with the screening and the empty bands cut off at 100 eV, G₀W₀'s gap is an unconverged 2.55 eV. Extrapolating the mesh, from 48 and 96 points, changes that by +0.01 eV. Extrapolating the basis, by runs with harder PAW files and cutoffs of up to 260 eV on a coarser mesh, and by a remainder that is fitted to higher cutoffs in small cells, changes it by +0.19 eV. An edge lies between the mesh's points, where the correction is interpolated. The numerical error is about ±0.06 eV, mostly from the basis."]}, "run_times": {"this_property": ["G₀W₀@r²SCAN quasiparticle energies with their ground state, 5 runs (10 atoms): from 9 s (6 k-points, 329 bands, 100 eV screening cutoff) to 59 s (6 k-points, 1,232 bands, 260 eV screening cutoff) on 4 vCPUs (Intel Xeon), summing to 2.4 min.", "G₀W₀@r²SCAN quasiparticle energies with their ground state (10 atoms, 96 k-points, 329 bands, 100 eV screening cutoff): 18 s on 16 vCPUs (Intel Xeon).", "r²SCAN single point with band energies, 2 runs (10 atoms, 80 k-points): 8 s (bands at 5 k-points) and 11 s (bands at 26 k-points) on 4 vCPUs (Intel Xeon).", "r²SCAN+SOC single point with band energies (10 atoms, 80 k-points, with a search for the band edges over many further k-points): 18 s on 16 vCPUs (Intel Xeon).", "Together these used 20 vCPU-minutes."]}}